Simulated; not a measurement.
{"formula": "K3La2BiS6", "space_group": "C2/m", "property": "relaxed structure and formation energy", "method": {"name": "r²SCAN+rVV10", "program": "dft"}, "notes": ["A learned potential took the relaxation's first steps, and DFT finished it. No distortion of lower symmetry was looked for, except any that an order of spins or orbitals brings, so the crystal may be unstable against one.", "The values with spin–orbit coupling rest on a further run, with no atom moved. All the others leave it out. In our tests on four compounds of Pb, formation energies lay 0.12 eV per atom below measured enthalpies on average without the coupling, and 0.03 below with it.", "The hull is built from a list of measured and predicted phases of these elements, in the same method. Most of those were relaxed by a learned potential and then loosely by DFT, which in a few left the potential's cell as it was.", "Without spin–orbit coupling, which lowers free atoms of Tl, Pb, Bi and Po, the cohesive energy is too high.", "A label such as K1 counts that element's sites, in the structure's order.", "The formation energy is relative to bcc K, double hcp La, rhombohedral Bi and orthorhombic S₈.", "Our list of phases has no other structure of this formula, so none was compared.", "Without spin–orbit coupling, the gap in r²SCAN+rVV10 of a compound of Pb, Bi or Po can be far wider than the real one, as it is in PbTe and Bi₂Te₃.", "With spin–orbit coupling a gap in r²SCAN+rVV10 is usually too narrow, so it needn't be nearer the real one than the gap without."], "structure": {"cell": {"a": 7.305, "b": 12.651, "c": 7.673, "beta": 108.49}, "sites": [["K", "2a", 0, 0, 0], ["K", "4g", 0, 0.3346, 0], ["La", "4h", 0, 0.1668, 0.5], ["Bi", "2d", 0, 0.5, 0.5], ["S", "4i", 0.2418, 0, 0.7124], ["S", "8j", 0.2355, 0.3355, 0.7131]], "relaxed_in": "r²SCAN+rVV10", "before_relaxation": {"source": "a calculated one from the Alexandria database", "space_group": "C2/m", "cell": {"a": 7.357, "b": 12.742, "c": 7.787, "beta": 108.34}, "sites": [["K", "2a", 0, 0, 0], ["K", "4g", 0, 0.3351, 0], ["La", "4h", 0, 0.1668, 0.5], ["Bi", "2d", 0, 0.5, 0.5], ["S", "4i", 0.2393, 0, 0.7085], ["S", "8j", 0.2348, 0.3349, 0.7092]]}}, "values": {"formation_energy_eV_per_atom": -1.789, "energy_above_hull_meV_per_atom": 0, "cohesive_energy_eV_per_atom": 4.48, "band_gap_eV": 3.12, "gap_is_direct": false, "least_direct_gap_eV": 3.29, "density_g_per_cm3": 3.93, "volume_Å3_per_atom": 28.02, "magnetic_order": "none", "formation_energy_with_spin_orbit_eV_per_atom": -1.759, "band_gap_with_spin_orbit_eV": 2.74, "least_direct_gap_with_spin_orbit_eV": 2.77, "dimensions_of_bonding": 3, "is_polar": false, "nearest_neighbours_Å": {"Bi–S": 2.86, "La–S": 2.9, "K–S": 3.19}, "neighbours": {"K1": "6 S (4 at 3.20 and 2 at 3.23 Å) [KS₆ octahedron, angles 81 to 99°]", "K2": "6 S (2 at 3.19, 2 at 3.20 and 2 at 3.24 Å) [KS₆ octahedron, angles 81 to 98°]", "La": "6 S at 2.90 Å [LaS₆ octahedron, angles 85 to 94°]", "Bi": "6 S at 2.86 Å [BiS₆ octahedron, angles 87 to 93°]", "S1": "1 Bi at 2.86 Å, 2 La at 2.90 Å and 3 K (2 at 3.19 and 1 at 3.23 Å)", "S2": "1 Bi at 2.86 Å, 2 La at 2.90 Å and 3 K (2 at 3.20 and 1 at 3.24 Å)"}, "lowest_mixture_of_other_formulas": [{"formula": "KLaS2", "space_group": "R-3m", "share_of_atoms": 0.667, "formation_energy_eV_per_atom": -2.205, "structure_is_from": "the Materials Project"}, {"formula": "KBiS2", "space_group": "R-3m", "share_of_atoms": 0.333, "formation_energy_eV_per_atom": -0.952, "structure_is_from": "the Materials Project"}], "energy_above_that_mixture_meV_per_atom": -2}, "notes_on_the_results": {"notes": ["Through its 6 S, La shares edges with 3 La and 3 Bi. Through its 6 S, Bi shares edges with 6 La. That count leaves out K.", "No moments survive from a start with parallel spins.", "The band gap is indirect, from a point near k = (0.1, 0.37, −0.14) to the zone-boundary point k = (0.5, 0.5, −0.5). The least direct gap lies at a point near k = (0, 0.77, 0). Here k is in the reciprocal axes of the conventional cell."], "on_the_method": {"known_error": "On compounds with a large volume per atom in our tests, it missed measured formation enthalpies by 0.06 eV per atom and volumes by 1.7% on average. Its competing phases and elements may have used any of our builds. Put on one zero, their energies agreed within 0.13 meV per atom in nine of ten, but about one magnetic run in fifty ended in another state."}}, "run_times": {"relaxation_and_ground_state": ["The learned potential PET-MAD, first guess at the structure, which DFT may not use (12 atoms): 15 s on 4 vCPUs (AMD EPYC).", "r²SCAN+rVV10 single point, 2 runs (12 atoms, 3×3×3 k-mesh): 7 s and 14 s (spin-polarised) on 4 vCPUs.", "r²SCAN+rVV10 single point (12 atoms, 5×5×5 k-mesh): 7 s on 16 vCPUs (Intel Xeon).", "r²SCAN+rVV10 relaxation (12 atoms, 3×3×3 k-mesh, 5 steps): 8 s on 16 vCPUs (AMD EPYC).", "r²SCAN+rVV10 single point with band energies, 3 runs (12 atoms, 30 k-points): from 6 s (bands at 34 k-points) to 9 s (bands at 41 k-points) on 16 vCPUs, summing to 23 s.", "r²SCAN+rVV10+SOC single point with band energies, 2 runs (12 atoms, 3×3×3 k-mesh): 11 s (with a search for the band edges over many further k-points) and 12 s (bands at 14 k-points) on 16 vCPUs.", "Together these used 19 vCPU-minutes."]}}